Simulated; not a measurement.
{"material": "A free film of polar orthorhombic (Pca2₁) HfO2 with (101) faces, 8 layers of cations thick, in a 1×2 cell, at its crystal's own lattice, with 1 × (F⁻ added on the polarisation's positive face and O replaced by F on its negative one) in the cell", "series": ["A free film of polar orthorhombic (Pca2₁) HfO2 with (101) faces, 8 layers of cations thick, in a 1×2 cell, at its crystal's own lattice. What changes is what cancels the polarisation's bound charge.", "A free film of a compound in the phase polar orthorhombic (Pca2₁) with (101) faces, 8 layers of cations thick, in a 1×2 cell, at its crystal's own lattice, with 1 × (F⁻ added on the polarisation's positive face and O replaced by F on its negative one) in the cell. What changes is the compound.", "A free film of polar orthorhombic (Pca2₁) HfO2 with (101) faces, 8 layers of cations thick, in a 1×2 cell, at its crystal's own lattice, with n × (F⁻ added on the polarisation's positive face and O replaced by F on its negative one) in the cell. What changes is the number n."], "method": "Plane-wave PAW DFT in VASP 6.6.1, with static nuclei and a 600 eV cutoff, on a neutral periodic film of Hf32O63F2 with 14 Å of vacuum and a dipole correction. It was cut from the crystal's r²SCAN+rVV10 structure (indexed on a cell of 5.225, 5.015 and 5.038 Å at 90.0°, 90.0° and 90.0°), with a face of 5.015 × 14.516 Å at 90.0°. Energies are on a 2×1 k-mesh that is shifted off Γ. Levels are on a 2×1 one with Γ, which can miss a band's edge, and so are HSE06's energies, as differences from r²SCAN+rVV10's. One-shot HSE06 is HSE06's energy and levels on r²SCAN+rVV10's orbitals, without self-consistency. There is no vibrational energy, substrate or electrode. The learned potential PET-MAD, with an electrostatic term of ours, relaxed 856 arrangements of a face on 1 cut of the crystal, with the inside held, and then 48 whole films. It also relaxed 3 starts made from the forms that like films take at another thickness or strain, in a smaller cell or in a like compound. With steps from PET-MAD, r²SCAN+rVV10 relaxed 7 structures, and this is the lowest that keeps the phase. The others ended +0.00, +0.00, +0.01, +0.01, +0.01 and +0.06 eV from it. No larger cell was searched, and no other phase unless this film or a like one fell into it. Its cations were cut only as they can be in the face's smallest cell. Every atom was free, with no symmetry. The other functionals' values are single points on that structure and on its crystal's. By our own marks, a film keeps its phase if at most a twentieth of its middle layers' bonds break, as few are new, and as vectors they lie within 0.35 Å of the crystal's on average. A bond that moves by over 1.2 Å counts as broken.", "known_errors": ["We have no measured energy for this sort of ending.", "The crystals' ionisation energies in HSE06, one-shot or self-consistent, against 9 from photoemission on oxides and GaN: 7% off on average (our mark is 10%), and 3 are too large in size; the changes between them are 71% off (mark 50%), and 24 of 27 go the right way. This missed our marks.", "A search with twice the effort, from another seed, found a lower form, by over 0.02 J/m², in 3 of 34 films with an ending or moved ions that keep their phase. The largest gain was 0.09 J/m², or 8% of their mean surface energy.", "The records give the forms so found, but a film with no such start may have missed as much.", "In PBEsol, Quantum ESPRESSO's energies for each area differ from VASP's by 1.1% on average, in 82 of our bare films.", "On average over the 348 of our bare HfO2 films that had both, one-shot HSE06 differs from self-consistent HSE06 by 0.3% in the energy for each area, +0.05 eV (+0.6%) in the ionisation energy and +0.13 eV (+2.5%) in the gap.", "Another code, our DFT code, with its own PAW files, puts the polar, antipolar and tetragonal crystals' r²SCAN+rVV10 energies over the monoclinic's within 2.1 meV per cation of VASP's, and within 3.5%."], "doubts": ["Some of these results are doubtful; see the notes after them."], "thickness_at_the_crystal's_density_nm": 1.45, "r²SCAN+rVV10_phase": "Of the 162 bonds that its middle has as cut, it has broken 0, and it has made 1 new. As vectors they lie 0.14 Å from the crystal's. The coordination there is 6.7. So it keeps its phase.", "energies": {"about": "The film's energy over that of its crystal and the gases, for the area of its two faces, so it's their mean. The cell takes up 2 HF and gives off 1 H2O, as free molecules at 0 K.", "excess_energy_J_per_m2": {"r²SCAN+rVV10": 1.811, "r²SCAN": 1.549, "PBEsol": 1.463, "LDA": 1.687, "one-shot HSE06": 1.411, "spread_as_percent_of_the_main_value": 22}, "the_compound's_usual_phase": "monoclinic (P2₁/c)", "the_film's_energy_over_that_phase's_crystal_and_the_gases_meV_per_cation": {"r²SCAN+rVV10": 559.2, "r²SCAN": 501.5, "PBEsol": 475.5, "LDA": 527.7, "one-shot HSE06": 472.6}, "its_own_crystal's_part_of_that_meV_per_cation": {"r²SCAN+rVV10": 44.8, "r²SCAN": 61.7, "PBEsol": 60.0, "LDA": 48.6, "one-shot HSE06": 71.9}, "energy_of_the_change_from_the_bare_film_eV": {"for": "each pair of charges", "r²SCAN+rVV10": -5.072, "r²SCAN": -4.993, "PBEsol": -4.603, "LDA": -4.714, "one-shot HSE06": -4.724, "methods_agree_on_the_sign": "yes"}}, "r²SCAN+rVV10_stress": {"about": "The film's stress beyond its crystal's, as the mean of its two faces. It's positive where a face would shrink, and x is along the cell's first axis.", "excess_stress_N_per_m": {"xx": -1.37, "yy": 3.63, "xy": -0.34}}, "r²SCAN+rVV10_polarisation": {"the_crystal's_bound_charge_by_formal_charges": "1.82 e on each face of the cell (40 μC/cm²), positive on the bottom", "opposite_charge_of_the_moved_ions_e": 1, "cations'_mean_shift_against_the_anions_along_x_y_and_the_normal_A": {"in_the_crystal": [0.0, -0.199, -0.207], "in_the_film's_middle": [-0.002, -0.187, -0.15]}, "about_that_shift": "The film's is the crystal's, plus the mean change in each middle cation's offset from the centre of the 8 anions that are its nearest in the unstrained crystal.", "that_shift_in_the_middle_along_the_crystal's_as_percent_of_it": 83}, "levels_eV": {"the_top's_vacuum_over_the_bottom's": {"r²SCAN+rVV10": 1.48, "r²SCAN": 1.48, "PBEsol": 1.38, "LDA": 1.38}, "about_the_edges": "Against the vacuum beside each face. The film's own edges are its last filled and first empty levels, wherever in the film they lie. The crystal's edges are those of the bulk, placed by the mean potential at the middle layers' cations, so they leave out surface states and confinement.", "the_film's_own_edges": {"r²SCAN+rVV10": {"top": {"ionisation_energy": 7.07, "electron_affinity": 3.9}, "bottom": {"ionisation_energy": 5.59, "electron_affinity": 2.42}, "gap": 3.17}, "one-shot HSE06": {"top": {"ionisation_energy": 7.82, "electron_affinity": 3.61}, "bottom": {"ionisation_energy": 6.34, "electron_affinity": 2.13}, "gap": 4.21}}, "the_crystal's_edges": {"r²SCAN+rVV10": {"top": {"ionisation_energy": 7.91, "electron_affinity": 3.0}, "bottom": {"ionisation_energy": 6.43, "electron_affinity": 1.52}, "gap": 4.91}, "one-shot HSE06": {"top": {"ionisation_energy": 8.66, "electron_affinity": 2.51}, "bottom": {"ionisation_energy": 7.18, "electron_affinity": 1.03}, "gap": 6.15}}, "change_in_the_crystal's_ionisation_energy_from_the_bare_film_as_the_faces'_mean": {"r²SCAN+rVV10": 0.39, "one-shot HSE06": 0.39, "methods_agree_on_the_sign": "yes"}, "a_triplet's_energy_over_this_state_in_r²SCAN+rVV10": "about 4.3. "}, "r²SCAN+rVV10_structure": {"about": "Coordinations are Hoppe's effective ones, with their weighted bond lengths. An anion's charge is Bader's, with its hydrogens'. A face's anions are those down to 1.2 Å under its outer layer of cations.", "space_group_within_0.05_A": "P1", "its_cut_leaves_two_like_faces": false, "the_crystal": {"coordination": 6.8, "bond_A": 2.131, "bader_charge_e": 2.66, "anions": ["8 O on 3 cations at 2.10 Å, -1.32 e", "8 O on 4 cations at 2.17 Å, -1.34 e"]}, "layers_of_cations_from_the_top": {"coordination": [5.2, 6.4, 6.8, 6.7, 6.7, 6.7, 6.4, 5.2], "bond_A": [2.065, 2.12, 2.13, 2.126, 2.127, 2.128, 2.117, 2.059], "bader_charge_e": [2.61, 2.66, 2.67, 2.66, 2.66, 2.66, 2.64, 2.59]}, "spacings_between_them_A": [1.617, 1.933, 1.802, 1.827, 1.81, 1.945, 1.516], "their_changes_from_the_crystal's_percent": [-10.9, 6.6, -0.6, 0.8, -0.2, 7.3, -16.4], "each_face's_anions_and_any_foreign_ones_inside": {"top": ["1 F on 1 cation at 1.91 Å, -0.70 e", "2 O on 2 cations at 2.00 Å, -1.25 e", "7 O on 3 cations at 2.11 Å, -1.31 e"], "bottom": ["1 F on 2 cations at 2.20 Å, -0.76 e", "3 O on 2 cations at 1.99 Å, -1.25 e", "5 O on 3 cations at 2.12 Å, -1.32 e"]}, "cell_A": [[5.015, 0.0, 0.0], [0.0, 14.516, 0.0], [0.0, 0.0, 29.6]], "fractional_positions": {"F": "0.8154 0.1125 0.7635; 0.8612 0.5464 0.2521", "O": "0.8598 0.4861 0.7293; 0.4814 0.2522 0.7061; 0.5685 0.7353 0.7031; 0.0704 0.8049 0.7007; 0.5654 0.9990 0.6955; 0.9608 0.2698 0.6940; 0.4317 0.4981 0.6922; 0.0715 0.1045 0.6684; 0.0410 0.6140 0.6642; 0.9119 0.4233 0.6383; 0.4620 0.8630 0.6383; 0.4340 0.3654 0.6373; 0.9494 0.9207 0.6363; 0.5299 0.1330 0.6362; 0.5147 0.6271 0.6342; 0.9360 0.7458 0.6040; 0.9397 0.2440 0.6013; 0.5477 0.9955 0.5798; 0.5341 0.4965 0.5778; 0.0755 0.0533 0.5766; 0.0573 0.5561 0.5738; 0.4711 0.2538 0.5720; 0.4751 0.7575 0.5703; 0.0603 0.3759 0.5419; 0.0696 0.8738 0.5398; 0.4656 0.1228 0.5168; 0.4617 0.6258 0.5154; 0.9338 0.1814 0.5135; 0.5300 0.3851 0.5131; 0.9328 0.6862 0.5123; 0.5412 0.8869 0.5105; 0.9253 0.5058 0.4812; 0.9416 0.0044 0.4787; 0.5338 0.2541 0.4566; 0.0632 0.3147 0.4530; 0.5491 0.7541 0.4529; 0.4544 0.5142 0.4510; 0.4688 0.0150 0.4498; 0.0742 0.8153 0.4491; 0.0721 0.1354 0.4205; 0.0786 0.6368 0.4185; 0.4580 0.3852 0.3956; 0.9264 0.4483 0.3942; 0.4630 0.8858 0.3916; 0.9308 0.9468 0.3878; 0.5358 0.1469 0.3874; 0.5561 0.6343 0.3855; 0.9281 0.2639 0.3601; 0.0076 0.7767 0.3454; 0.5016 0.7635 0.3322; 0.5377 0.0180 0.3317; 0.0551 0.5748 0.3312; 0.0601 0.0801 0.3292; 0.4612 0.2806 0.3269; 0.5219 0.5024 0.3236; 0.0611 0.3977 0.3019; 0.9989 0.9167 0.2842; 0.4774 0.8934 0.2715; 0.9025 0.2271 0.2693; 0.3845 0.6458 0.2683; 0.4296 0.1447 0.2665; 0.8752 0.7274 0.2657; 0.3659 0.3997 0.2365", "Hf": "0.7371 0.1424 0.7021; 0.7059 0.5999 0.6983; 0.7036 0.3810 0.6952; 0.7291 0.8683 0.6900; 0.2447 0.7393 0.6499; 0.2445 0.2385 0.6480; 0.2912 0.0041 0.6372; 0.2514 0.5024 0.6320; 0.7242 0.3648 0.5809; 0.7419 0.8659 0.5793; 0.7351 0.1333 0.5734; 0.7241 0.6363 0.5724; 0.2666 0.9965 0.5204; 0.2631 0.4977 0.5193; 0.2625 0.2620 0.5129; 0.2714 0.7628 0.5098; 0.7325 0.1263 0.4581; 0.7374 0.6237 0.4567; 0.7270 0.3927 0.4525; 0.7395 0.8937 0.4483; 0.2649 0.2555 0.3983; 0.2887 0.7509 0.3961; 0.2643 0.0248 0.3901; 0.2725 0.5244 0.3864; 0.7466 0.3867 0.3416; 0.7283 0.8845 0.3320; 0.7260 0.1603 0.3220; 0.7180 0.6440 0.3123; 0.2168 0.7800 0.2824; 0.2820 0.0169 0.2804; 0.2343 0.5118 0.2714; 0.2510 0.2859 0.2689"}}, "notes_on_the_results": {"doubts": ["By formal charges, the crystal's polarisation and any moved ions leave over 11 μC/cm² on each face. So its energy and stress include those of the field and the changed polarisation throughout it, and aren't its faces' own.", "The bare film that its change counts from is only metastable, 0.27 J/m² over one that has left the phase, in r²SCAN+rVV10."]}, "run_times": ["a crystal's r²SCAN+rVV10 relaxation in VASP, with steps from PET-MAD, 6 runs (12 atoms): 264 to 519 s each on 8 vCPUs (AMD EPYC).", "a search of the faces with the learned potential PET-MAD, 5 runs (48 to 97 atoms): 256 to 993 s each on 16 vCPUs (AMD EPYC, Intel Xeon).", "a film's r²SCAN+rVV10 relaxation in VASP, with steps from PET-MAD, 10 runs (97 atoms): 669 to 2,308 s each on 32 vCPUs (AMD EPYC, Intel Xeon).", "relaxations with the learned potential PET-MAD, 6 runs (48 to 97 atoms): 47 to 105 s each on 8 vCPUs (AMD EPYC, Intel Xeon).", "a film's single points in VASP, in r²SCAN+rVV10, r²SCAN, PBEsol and the LDA, with Bader's charges by critic2 (97 atoms): 2,571 s on 32 vCPUs (Intel Xeon).", "a film's r²SCAN+rVV10 single point in VASP, as a triplet (97 atoms): 2,711 s on 32 vCPUs (AMD EPYC).", "a film's one-shot HSE06 single point in VASP, after one in r²SCAN+rVV10 (97 atoms): 1,375 s on 32 vCPUs (AMD EPYC).", "a crystal's single points in VASP, in r²SCAN+rVV10, r²SCAN, PBEsol and the LDA, with Bader's charges by critic2, 2 runs (12 to 24 atoms): 176 to 234 s each on 16 vCPUs (AMD EPYC).", "a crystal's one-shot HSE06 single point in VASP, after one in r²SCAN+rVV10 (24 atoms): 243 s on 16 vCPUs (AMD EPYC).", "a crystal's single points in VASP, in r²SCAN+rVV10, r²SCAN, PBEsol and the LDA, with Bader's charges by critic2, 2 runs (12 atoms): 183 to 257 s each on 8 vCPUs (AMD EPYC).", "a crystal's one-shot HSE06 single point in VASP, after one in r²SCAN+rVV10, 3 runs (12 atoms): 124 to 227 s each on 8 vCPUs (AMD EPYC).", "a crystal's r²SCAN+rVV10 relaxation in VASP, with steps from PET-MAD, 3 runs (12 to 24 atoms): 415 to 482 s each on 16 vCPUs (AMD EPYC).", "a film's r²SCAN+rVV10 relaxation in VASP, with steps from PET-MAD, 4 runs (48 atoms): 435 to 1,307 s each on 16 vCPUs (AMD EPYC, Intel Xeon).", "a film's single points in VASP, in r²SCAN+rVV10, r²SCAN, PBEsol and the LDA, with Bader's charges by critic2 (48 atoms): 699 s on 16 vCPUs (AMD EPYC).", "a film's one-shot HSE06 single point in VASP, after one in r²SCAN+rVV10 (48 atoms): 461 s on 16 vCPUs (Intel Xeon).", "a film's HSE06 single point in VASP, after one in r²SCAN+rVV10 (48 atoms): 3,034 s on 32 vCPUs (Intel Xeon).", "a crystal's HSE06 single point in VASP, after one in r²SCAN+rVV10 (12 atoms): 751 s on 32 vCPUs (AMD EPYC).", "a molecule's r²SCAN+rVV10 relaxation in VASP, and its single points in the other functionals, 2 runs (2 to 3 atoms): 457 to 496 s each on 16 vCPUs (AMD EPYC)."]}